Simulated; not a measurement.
{"formula": "KSrNb2O6F", "space_group": "Immm", "property": "infrared spectrum", "method": {"name": "r²SCAN, from the harmonic vibrations at Γ and the Born charges", "program": "dft", "known_error": "In our tests of r²SCAN on 200 measured infrared and Raman lines of 41 crystals, half of the frequencies were within 1.6% and nine in ten within 7%, soft ones worst, but no intensity was compared with a measurement."}, "notes": ["By symmetry, the optical modes are 10Ag + 4B1g + 6B2g + 10B3g, seen in Raman spectra alone; 11B1u + 11B2u + 8B3u, seen in infrared spectra alone; and 3Au, seen in neither.", "Only a few kinds of bond are examined in naming a mode's motion, so it may also stretch others.", "The lines are at their harmonic, transverse frequencies. Stability away from Γ wasn't calculated. Intensities are areas, averaged over directions and for a mole of the formula as it's written. A relative one has the largest as 100, and is null where symmetry forbids the line. Brackets give the direction of the field that is absorbed. Only the main shares of the kinetic energy are given.", "The remaining notes are on the crystal's structure and ground state.", "The gap in r²SCAN is typically 20 to 30% too narrow, by our tests."], "caution": "Some of these results are doubtful; see the notes after them.", "values": {"infrared_active_lines": 30, "strongest_line_cm-1": 573, "its_intensity_km_per_mol": 2431, "total_intensity_km_per_mol": 12920, "highest_polar_longitudinal_frequency_cm-1": 948, "lines": [{"frequency_cm-1": 73, "symmetry": "Ag", "relative_intensity": null, "raman_active": true, "kinetic_energy": "O 42%, K 37%, F 15%"}, {"frequency_cm-1": 73, "symmetry": "B2g", "relative_intensity": null, "raman_active": true, "kinetic_energy": "Nb 45%, K 41%"}, {"frequency_cm-1": 86, "symmetry": "B1g", "relative_intensity": null, "raman_active": true, "kinetic_energy": "Nb 83%"}, {"frequency_cm-1": 87, "symmetry": "B3u (∥ a)", "relative_intensity": 3, "raman_active": false, "kinetic_energy": "K 81%"}, {"frequency_cm-1": 89, "symmetry": "B3g", "relative_intensity": null, "raman_active": true, "kinetic_energy": "Nb 78%, O 22%"}, {"frequency_cm-1": 91, "symmetry": "Au", "relative_intensity": null, "raman_active": false, "kinetic_energy": "Nb 84%, O 16%"}, {"frequency_cm-1": 98, "symmetry": "B2u (∥ b)", "relative_intensity": 2, "raman_active": false, "kinetic_energy": "K 60%, Sr 32%"}, {"frequency_cm-1": 104, "symmetry": "B1u (∥ c)", "relative_intensity": 0, "raman_active": false, "kinetic_energy": "Sr 93%"}, {"frequency_cm-1": 105, "symmetry": "B3u (∥ a)", "relative_intensity": 0, "raman_active": false, "kinetic_energy": "Sr 97%"}, {"frequency_cm-1": 105, "symmetry": "B2g", "relative_intensity": null, "raman_active": true, "kinetic_energy": "K 58%, Nb 35%"}, {"frequency_cm-1": 113, "symmetry": "B2u (∥ b)", "relative_intensity": 1, "raman_active": false, "kinetic_energy": "Nb 41%, Sr 29%, O 17%"}, {"frequency_cm-1": 121, "symmetry": "B1u (∥ c)", "relative_intensity": 7, "raman_active": false, "kinetic_energy": "K 83%"}, {"frequency_cm-1": 123, "symmetry": "B3g", "relative_intensity": null, "raman_active": true, "kinetic_energy": "Nb 51%, K 30%, O 19%"}, {"frequency_cm-1": 125, "symmetry": "B3u (∥ a)", "relative_intensity": 1, "raman_active": false, "kinetic_energy": "Sr 58%, Nb 30%"}, {"frequency_cm-1": 125, "symmetry": "Ag", "relative_intensity": null, "raman_active": true, "kinetic_energy": "Nb 50%, O 25%, K 23%"}, {"frequency_cm-1": 130, "symmetry": "B2u (∥ b)", "relative_intensity": 0, "raman_active": false, "kinetic_energy": "Sr 46%, Nb 33%"}, {"frequency_cm-1": 132, "symmetry": "Ag", "relative_intensity": null, "raman_active": true, "kinetic_energy": "K 38%, O 27%, Nb 20%"}, {"frequency_cm-1": 148, "symmetry": "B3g", "relative_intensity": null, "raman_active": true, "kinetic_energy": "K 68%, Nb 16%"}, {"frequency_cm-1": 169, "symmetry": "B1u (∥ c)", "relative_intensity": 0, "raman_active": false, "kinetic_energy": "O 48%, Sr 33%, Nb 16%"}, {"frequency_cm-1": 177, "symmetry": "B3u (∥ a)", "relative_intensity": 95, "raman_active": false, "kinetic_energy": "O 66%"}, {"frequency_cm-1": 178, "symmetry": "B2u (∥ b)", "relative_intensity": 7, "raman_active": false, "kinetic_energy": "Sr 56%, O 18%, Nb 18%"}, {"frequency_cm-1": 181, "symmetry": "B1u (∥ c)", "relative_intensity": 2, "raman_active": false, "kinetic_energy": "Sr 45%, O 38%, Nb 16%"}, {"frequency_cm-1": 190, "symmetry": "B2u (∥ b)", "relative_intensity": 87, "raman_active": false, "kinetic_energy": "O 61%"}, {"frequency_cm-1": 192, "symmetry": "B2g", "relative_intensity": null, "raman_active": true, "kinetic_energy": "O 95%"}, {"frequency_cm-1": 205, "symmetry": "B3g", "relative_intensity": null, "raman_active": true, "kinetic_energy": "O 95%"}, {"frequency_cm-1": 229, "symmetry": "Ag", "relative_intensity": null, "raman_active": true, "kinetic_energy": "O 41%, F 39%, Nb 19%"}, {"frequency_cm-1": 235, "symmetry": "B1g", "relative_intensity": null, "raman_active": true, "kinetic_energy": "F 93%"}, {"frequency_cm-1": 237, "symmetry": "Au", "relative_intensity": null, "raman_active": false, "kinetic_energy": "O 87%"}, {"frequency_cm-1": 239, "symmetry": "B3u (∥ a)", "relative_intensity": 17, "raman_active": false, "kinetic_energy": "O 60%, F 25%"}, {"frequency_cm-1": 240, "symmetry": "B2u (∥ b)", "relative_intensity": 0, "raman_active": false, "kinetic_energy": "F 63%, O 31%"}, {"frequency_cm-1": 244, "symmetry": "B1g", "relative_intensity": null, "raman_active": true, "kinetic_energy": "O 89%"}, {"frequency_cm-1": 247, "symmetry": "B2g", "relative_intensity": null, "raman_active": true, "kinetic_energy": "O 86%"}, {"frequency_cm-1": 248, "symmetry": "B3u (∥ a)", "relative_intensity": 9, "raman_active": false, "kinetic_energy": "F 51%, O 45%"}, {"frequency_cm-1": 250, "symmetry": "B3g", "relative_intensity": null, "raman_active": true, "kinetic_energy": "O 84%"}, {"frequency_cm-1": 255, "symmetry": "B2u (∥ b)", "relative_intensity": 28, "raman_active": false, "kinetic_energy": "O 79%"}, {"frequency_cm-1": 270, "symmetry": "B1u (∥ c)", "relative_intensity": 0, "raman_active": false, "kinetic_energy": "O 86%"}, {"frequency_cm-1": 280, "symmetry": "B3g", "relative_intensity": null, "raman_active": true, "kinetic_energy": "F 63%, O 26%"}, {"frequency_cm-1": 284, "symmetry": "Ag", "relative_intensity": null, "raman_active": true, "kinetic_energy": "O 80%, Nb 15%"}, {"frequency_cm-1": 300, "symmetry": "B1u (∥ c)", "relative_intensity": 0, "raman_active": false, "kinetic_energy": "O 90%"}, {"frequency_cm-1": 311, "symmetry": "Ag", "relative_intensity": null, "raman_active": true, "kinetic_energy": "O 87%"}, {"frequency_cm-1": 340, "symmetry": "B1u (∥ c)", "relative_intensity": 8, "raman_active": false, "kinetic_energy": "O 56%, F 34%"}, {"frequency_cm-1": 342, "symmetry": "B3u (∥ a)", "relative_intensity": 3, "raman_active": false, "kinetic_energy": "O 99%"}, {"frequency_cm-1": 347, "symmetry": "B2g", "relative_intensity": null, "raman_active": true, "kinetic_energy": "O 100%"}, {"frequency_cm-1": 372, "symmetry": "B1u (∥ c)", "relative_intensity": 7, "raman_active": false, "kinetic_energy": "F 51%, O 44%"}, {"frequency_cm-1": 376, "symmetry": "Ag", "relative_intensity": null, "raman_active": true, "kinetic_energy": "O 80%"}, {"frequency_cm-1": 381, "symmetry": "B2u (∥ b)", "relative_intensity": 0, "raman_active": false, "kinetic_energy": "O 81%, Nb 16%"}, {"frequency_cm-1": 392, "symmetry": "B3g", "relative_intensity": null, "raman_active": true, "kinetic_energy": "O 62%, F 31%"}, {"frequency_cm-1": 428, "symmetry": "B1u (∥ c)", "relative_intensity": 0, "raman_active": false, "kinetic_energy": "Nb 56%, O 41%"}, {"frequency_cm-1": 452, "symmetry": "B1u (∥ c)", "relative_intensity": 9, "raman_active": false, "kinetic_energy": "O 79%, Nb 16%"}, {"frequency_cm-1": 457, "symmetry": "Ag", "relative_intensity": null, "raman_active": true, "kinetic_energy": "O 62%, Nb 31%"}, {"frequency_cm-1": 488, "symmetry": "Ag", "relative_intensity": null, "raman_active": true, "kinetic_energy": "O 72%, Nb 23%"}, {"frequency_cm-1": 527, "symmetry": "Au", "relative_intensity": null, "raman_active": false, "kinetic_energy": "O 98%", "motion": "stretches Nb–O"}, {"frequency_cm-1": 534, "symmetry": "B1g", "relative_intensity": null, "raman_active": true, "kinetic_energy": "O 94%", "motion": "stretches Nb–O"}, {"frequency_cm-1": 564, "symmetry": "B2g", "relative_intensity": null, "raman_active": true, "kinetic_energy": "O 98%", "motion": "stretches Nb–O"}, {"frequency_cm-1": 568, "symmetry": "B3u (∥ a)", "relative_intensity": 96, "raman_active": false, "kinetic_energy": "O 96%", "motion": "stretches Nb–O"}, {"frequency_cm-1": 569, "symmetry": "B3g", "relative_intensity": null, "raman_active": true, "kinetic_energy": "O 98%", "motion": "stretches Nb–O"}, {"frequency_cm-1": 573, "symmetry": "B2u (∥ b)", "relative_intensity": 100, "raman_active": false, "kinetic_energy": "O 96%", "motion": "stretches Nb–O"}, {"frequency_cm-1": 761, "symmetry": "B2u (∥ b)", "relative_intensity": 4, "raman_active": false, "kinetic_energy": "O 90%", "motion": "stretches Nb–O"}, {"frequency_cm-1": 780, "symmetry": "B3g", "relative_intensity": null, "raman_active": true, "kinetic_energy": "O 92%", "motion": "stretches Nb–O"}, {"frequency_cm-1": 882, "symmetry": "B1u (∥ c)", "relative_intensity": 44, "raman_active": false, "kinetic_energy": "O 85%", "motion": "stretches Nb–O"}, {"frequency_cm-1": 895, "symmetry": "B2u (∥ b)", "relative_intensity": 0, "raman_active": false, "kinetic_energy": "O 91%", "motion": "stretches Nb–O"}, {"frequency_cm-1": 895, "symmetry": "B3g", "relative_intensity": null, "raman_active": true, "kinetic_energy": "O 90%", "motion": "stretches Nb–O"}, {"frequency_cm-1": 948, "symmetry": "Ag", "relative_intensity": null, "raman_active": true, "kinetic_energy": "O 84%, Nb 16%", "motion": "stretches Nb–O"}]}, "structure": {"cell": {"a": 3.861, "b": 7.682, "c": 22.413}, "sites": [["K", "4i", 0, 0, 0.2351], ["Sr", "2a", 0, 0, 0], ["Sr", "2d", 0.5, 0, 0.5], ["Nb", "8l", 0, 0.2529, 0.3929], ["O", "4i", 0, 0, 0.4091], ["O", "4j", 0.5, 0, 0.0794], ["O", "8l", 0, 0.248, 0.0847], ["O", "8l", 0, 0.2743, 0.3146], ["F", "4h", 0, 0.2321, 0.5]], "relaxed_in": "r²SCAN", "starting_structure": "a measured one from the Crystallography Open Database"}, "ground_state": {"method": "r²SCAN", "program": "dft", "energy_above_hull_meV_per_atom": 1, "magnetic_order": "none"}, "notes_on_the_results": {"notes": ["The second strongest line, at 568 cm⁻¹, is 96% as strong as the strongest, so a small error could make them change places.", "The Born charges, as means over directions and each element's atoms, are 1.29 for K, 2.49 for Sr, 6.09 for Nb, −2.41 for O and −1.51 for F. A line's dipole needn't follow from the mean Born charges, since their principal values run from 3.90 to 7.23 for Nb, from −5.84 to −0.95 for O and from −1.91 to −1.30 for F."]}, "run_times": {"this_property": ["r²SCAN DFPT Γ-point phonons, permittivity and Born charges with their ground state (22 atoms, 36 k-points, further k-points of its own for the field's response): 52 s on 16 vCPUs (AMD EPYC)."]}}